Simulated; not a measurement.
{"formula": "Y2ZnSi2", "space_group": "P4/mbm", "property": "band gap", "method": {"name": "HSE06, without phonons or spin–orbit coupling", "program": "dft", "known_error": "In our tests HSE06 closed several narrow gaps, of up to 0.3 eV, and an optical one of 0.75 eV. A zero can also be false where the real crystal has a lower symmetry."}, "values": {"band_gap_eV": 0.0}, "structure": {"cell": {"a": 6.891, "c": 4.277}, "sites": [["Y", "4g", 0.1775, 0.6775, 0], ["Zn", "2b", 0, 0, 0.5], ["Si", "4h", 0.3789, 0.8789, 0.5]], "relaxed_in": "r²SCAN", "starting_structure": "a calculated one from the Alexandria database"}, "ground_state": {"method": "r²SCAN", "program": "dft", "energy_above_hull_meV_per_atom": 69, "band_gap_eV": 0.0, "magnetic_order": "none"}, "run_times": {"this_property": ["HSE06 single point with band energies (10 atoms, 108 k-points, bands at 7 k-points): 22 s on 16 vCPUs (AMD EPYC)."]}}